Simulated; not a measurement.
{"formula": "YCrTiO6", "space_group": "Cc", "property": "magnetic ground state among collinear orders", "method": {"name": "r²SCAN+U (U = 1 eV on Cr and 1.4 eV on Ti)", "program": "dft", "known_error": "On oxides and halides with a U in our tests, it told rightly whether a magnet has a net moment or is an antiferromagnet in 158 of 184, missed measured ordered moments by 0.3 μB on average, and gave an order to 10 of 11 that really have none. Its competing phases and elements may have used one too. Put on one zero, their energies agreed within 0.13 meV per atom in nine of ten, but about one magnetic run in fifty ended in another state."}, "notes": ["The moments are spins alone, and a site's is that within a sphere whose radius is about 0.4 of its atom's shortest bond.", "A label such as O6 counts that element's sites, in the structure's order.", "With a U, an order of the d orbitals can distort a crystal far more than it really does."], "caution": "Some of these results are doubtful; see the notes after them.", "structure": {"cell": {"a": 5.006, "b": 8.667, "c": 9.716, "beta": 90.59}, "sites": [["Y", "4a", 0, 0.0046, 0], ["Cr", "4a", 0.0048, 0.3388, 0.2613], ["Ti", "4a", 0.0106, 0.326, 0.7272], ["O", "4a", 0.1518, 0.4982, 0.1383], ["O", "4a", 0.188, 0.1897, 0.1336], ["O", "4a", 0.2091, 0.1754, 0.6366], ["O", "4a", 0.3295, 0.3168, 0.354], ["O", "4a", 0.351, 0.3166, 0.8502], ["O", "4a", 0.386, 0.0101, 0.8541]], "relaxed_in": "r²SCAN+U (U = 1 eV on Cr and 1.4 eV on Ti)", "starting_structure": "a calculated one from the Open Quantum Materials Database"}, "values": {"magnetic_order": "ferromagnetic", "kind_of_order_is_decided_in_this_method": true, "net_moment_μB_per_formula_unit": 1.0, "magnetisation_T": 0.11, "site_moments_μB": {"Cr": 0.94, "O6": -0.1, "O5": -0.05}, "list_of_orders": [{"order": "parallel spins", "energy_meV_per_magnetic_atom": 0}, {"order": "spins opposed in none of the Cr–Cr pairs at 5.00 Å and half at 5.60 Å", "energy_meV_per_magnetic_atom": 1.5}, {"order": "spins opposed in none of the Cr–Cr pairs at 5.00 Å and all at 5.60 Å", "energy_meV_per_magnetic_atom": 3.0}, {"order": "spins opposed in 1/3 of the Cr–Cr pairs at 5.00 Å and 1/4 at 5.60 Å", "energy_meV_per_magnetic_atom": 3.8}]}, "ground_state": {"method": "r²SCAN+U", "program": "dft", "energy_above_hull_meV_per_atom": 106}, "notes_on_the_results": {"notes": ["By their coarse meshes of k-points, the list's energies can be several meV off.", "The crystal's relaxation began in space group P-31c with 18 atoms in the primitive cell, and didn't keep that symmetry.", "This is the lowest state found from 13 collinear starts. The list's distances and energies, per Cr, are from rougher runs with fewer k-points, on the structure relaxed from parallel spins. With the two compared states relaxed and with the full k-points, the best other state lies 1.5 meV per Cr higher. The list leaves out further states, from +7.0 up.", "The electrons with a U may settle in several states, and this is the lowest that a search found in this cell. The orbitals with a U have less symmetry than the starting structure, and the atoms were free to follow. A run that starts from free atoms' orbitals, with high parallel spins, ends instead in a metal. That lies 6 meV per atom above the lowest state that a search of the orbitals finds, with both on a starting guess that a learned potential had relaxed and DFT hadn't.", "In our tests on oxides of tetravalent or pentavalent Cr, so narrow a gap in r²SCAN with a U was typically a quarter of HSE06's. So it may be several times too narrow, though the only one that we could set against measurement was too wide."]}}